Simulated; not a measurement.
{"material": "amorphous HfO₂ on Si₃Ge", "family": "amorphous insulators on silicon, germanium and other cubic channels", "design": {"channel": "Si3Ge", "host": "Hf", "guest": null, "share": 0.5, "nitrogen": 0}, "what": "one periodic stack of amorphous HfO₂ and Si₃Ge(001), with two interfaces", "formula": "Hf38Ge24O92Si64", "method": "A stack is periodic, with two abrupt interfaces on Si₃Ge(001), and has no native oxide, interlayer, hydrogen or fixed charge. The insulator has just enough extra anions to take the electrons of the faces' cut bonds. The channel is an unstrained, ordered cell of eight atoms, and not a random alloy. The insulator was melted and quenched between the faces by the learned potential PET-MAD, with every mass set to 25 u, under restraints that keep the channel whole, its back bonds free of anions, the anions apart and the film unpolarised. Then r²SCAN relaxed it for up to about eight steps at one k-point, with the channel's inner planes held, and lined up the two sides by the potentials at their atoms. The insulator's edges are medians over 6 cells of the glass alone, which PET-MAD quenched and r²SCAN relaxed. They are from PBE0 with 1/ε∞ of exact exchange, in one snapshot of PET-MAD's zero-point and 300 K vibrations. The channel's edges are HSE06's at r²SCAN's lattice, with the valence edge raised as spin–orbit coupling raises r²SCAN's. The code is our DFT code, but for the channel's lattice and spin–orbit shift and the glass's ε∞, which are VASP's.", "check_against_measurements": {"summary": "This method failed its check, against internal photoemission from one group on 12 channels and photoemission from seven groups on silicon. Between channels, a change in the insulator's conduction edge over the channel's valence edge was 0.68 eV off (root mean square), where 0.5 was allowed and predicting no change gives 0.70. A change of insulator was 0.69 eV off for electrons, against 0.64, and 0.87 for holes, against 0.92. Without silica, both were about twice as far off as predicting no change. Against internal photoemission, the conduction edges of insulators other than silica lay 0.5 eV too low on silicon, on average, and 0.5 eV too high on germanium. Barriers for holes were 0.7 eV too high on average, and Al₂O₃'s and HfO₂'s on silicon 0.9 to 2.3 eV too high. Nine of the alloy channels weren't compared, SiGe among them. The channel's gap, which the barrier for electrons subtracts, is unchecked, as are the density, the permittivity and the bonds.", "properties": {}}, "caveats": ["The potential feels no long-range field, and it sets where the ions near the interface end up, and so the interface's dipole. Melting eight pairs again in r²SCAN moved their mean barriers by up to 0.7 eV, and the standard errors leave that out.", "A stack has a gap if r²SCAN gives it over 0.3 eV at its one k-point. The others are averaged in, and the mean is unsound if they are the majority.", "By our own rule, a cell is partly crystallised if its cations' strongest Bragg peak is over half a perfect crystal's. Glassy ones have 0.15 to 0.4 of it, and some lie between.", "The hybrid's gaps of these glasses can miss those of real films by about 2 eV either way. Silica's is 9.9 eV against a measured 8.9 (Afanas'ev and Stesmans, 2000)."], "against_photoemission": "This very pair wasn't compared. In the check's HfO₂ on Si, the insulator's conduction edge over the channel's valence edge is 0.65 eV below the median of 3 series of measurements (whose values span 0.1 eV), and the barrier for holes is 1.12 eV above the median of 6 series of measurements (whose values span 0.6 eV). This design may miss by another amount.", "this_stack": {"electron_barrier_ev": 2.104, "hole_barrier_ev": 3.215, "r2scan_gap_at_one_k_point_ev": 1.279}, "mean_of_all_stacks": {"electron_barrier_ev": 1.704, "hole_barrier_ev": 3.613, "percent_with_a_gap": 100.0}, "partly_crystallised": false, "strongest_bragg_peak_of_the_cations": 0.353, "mean_atom_of_the_channel_faces": {"bonds_to_insulator_anions": 2.0, "bonds_to_insulator_cations": 0.0, "bonds_along_the_face": 0.0, "share_with_under_four_bonds": 0.0}, "largest_force_left_ev_angstrom": 0.332, "quench_ps": 13.8, "structure_from_learned_potential": {"lattice_angstrom": [[10.99, 0.0, 0.0], [0.0, 10.99, 0.0], [0.0, 0.0, 30.665]], "sites_fractional": [["Si", 0.0249, 0.0342, 0.4509], ["Si", 0.2427, 0.2305, 0.4513], ["Si", 0.012, 0.5224, 0.4524], ["Si", 0.228, 0.7218, 0.4515], ["Si", 0.5256, 0.0259, 0.4521], ["Si", 0.7348, 0.2319, 0.438], ["Si", 0.5079, 0.5373, 0.4463], ["Si", 0.7329, 0.7226, 0.4425], ["Ge", 0.1239, 0.3738, 0.4092], ["Si", 0.3803, 0.1254, 0.4056], ["Ge", 0.1225, 0.8748, 0.4095], ["Si", 0.3693, 0.6349, 0.4012], ["Ge", 0.6085, 0.3765, 0.4037], ["Si", 0.8836, 0.1246, 0.4006], ["Ge", 0.621, 0.875, 0.4055], ["Si", 0.8795, 0.6211, 0.4019], ["Si", 0.0036, 0.2547, 0.3586], ["Ge", 0.2518, 0.9966, 0.3609], ["Si", 0.001, 0.7529, 0.3596], ["Ge", 0.2486, 0.4972, 0.3595], ["Si", 0.4946, 0.248, 0.3577], ["Ge", 0.7517, 0.998, 0.3584], ["Si", 0.4979, 0.7539, 0.3579], ["Ge", 0.7487, 0.4965, 0.3585], ["Si", 0.1236, 0.1264, 0.3136], ["Si", 0.3764, 0.3736, 0.3136], ["Si", 0.1236, 0.6264, 0.3136], ["Si", 0.3764, 0.8736, 0.3136], ["Si", 0.6236, 0.1264, 0.3136], ["Si", 0.8764, 0.3736, 0.3136], ["Si", 0.6236, 0.6264, 0.3136], ["Si", 0.8764, 0.8736, 0.3136], ["Si", 0.9986, 0.0014, 0.2698], ["Si", 0.2514, 0.2486, 0.2698], ["Si", 0.9986, 0.5014, 0.2698], ["Si", 0.2514, 0.7486, 0.2698], ["Si", 0.4986, 0.0014, 0.2698], ["Si", 0.7514, 0.2486, 0.2698], ["Si", 0.4986, 0.5014, 0.2698], ["Si", 0.7514, 0.7486, 0.2698], ["Ge", 0.1236, 0.3736, 0.225], ["Si", 0.3764, 0.1264, 0.225], ["Ge", 0.1236, 0.8736, 0.225], ["Si", 0.3764, 0.6264, 0.225], ["Ge", 0.6236, 0.3736, 0.225], ["Si", 0.8764, 0.1264, 0.225], ["Ge", 0.6236, 0.8736, 0.225], ["Si", 0.8764, 0.6264, 0.225], ["Si", 0.9986, 0.2486, 0.1792], ["Ge", 0.2514, 0.0014, 0.1792], ["Si", 0.9986, 0.7486, 0.1792], ["Ge", 0.2514, 0.5014, 0.1792], ["Si", 0.4986, 0.2486, 0.1792], ["Ge", 0.7514, 0.0014, 0.1792], ["Si", 0.4986, 0.7486, 0.1792], ["Ge", 0.7514, 0.5014, 0.1792], ["Si", 0.1236, 0.1264, 0.1344], ["Si", 0.3764, 0.3736, 0.1344], ["Si", 0.1236, 0.6264, 0.1344], ["Si", 0.3764, 0.8736, 0.1344], ["Si", 0.6236, 0.1264, 0.1344], ["Si", 0.8764, 0.3736, 0.1344], ["Si", 0.6236, 0.6264, 0.1344], ["Si", 0.8764, 0.8736, 0.1344], ["Si", 0.9961, 0.0025, 0.0891], ["Si", 0.2495, 0.25, 0.0889], ["Si", 0.0025, 0.4982, 0.0872], ["Si", 0.2532, 0.7472, 0.0911], ["Si", 0.5046, 0.9984, 0.0918], ["Si", 0.7507, 0.2503, 0.0909], ["Si", 0.5015, 0.5008, 0.0889], ["Si", 0.7541, 0.7487, 0.0876], ["Ge", 0.12, 0.3608, 0.0383], ["Si", 0.3874, 0.1283, 0.0495], ["Ge", 0.1228, 0.8703, 0.0476], ["Si", 0.3823, 0.6312, 0.0448], ["Ge", 0.6318, 0.3761, 0.0443], ["Si", 0.8727, 0.1319, 0.0442], ["Ge", 0.6218, 0.8735, 0.043], ["Si", 0.8881, 0.6344, 0.0416], ["Si", 0.9639, 0.2575, 0.9909], ["Ge", 0.2716, 0.9859, 0.0082], ["Si", 0.0353, 0.7374, 0.995], ["Ge", 0.2413, 0.5176, 1.0], ["Si", 0.5167, 0.2365, 0.0022], ["Ge", 0.7278, 0.0269, 0.9959], ["Si", 0.4777, 0.7761, 0.9969], ["Ge", 0.777, 0.4905, 0.9971], ["O", 0.0677, 0.134, 0.5759], ["O", 0.6552, 0.0781, 0.6624], ["Hf", 0.2555, 0.0845, 0.9028], ["Hf", 0.9313, 0.3659, 0.8072], ["O", 0.9983, 0.8571, 0.5917], ["O", 0.5359, 0.9091, 0.6253], ["Hf", 0.9408, 0.2083, 0.7214], ["O", 0.3412, 0.7876, 0.8087], ["O", 0.5515, 0.7354, 0.9543], ["O", 0.6064, 0.1363, 0.9759], ["O", 0.7674, 0.7091, 0.863], ["O", 0.4884, 0.0029, 0.5028], ["Hf", 0.201, 0.0566, 0.7018], ["Hf", 0.4403, 0.6226, 0.8224], ["O", 0.1034, 0.161, 0.7479], ["O", 0.5866, 0.0058, 0.8429], ["O", 0.546, 0.6999, 0.6847], ["O", 0.5557, 0.0963, 0.5799], ["Hf", 0.949, 0.9989, 0.5612], ["O", 0.6328, 0.5076, 0.6394], ["Hf", 0.0869, 0.7975, 0.8875], ["O", 0.7319, 0.5517, 0.9471], ["O", 0.6103, 0.234, 0.7968], ["O", 0.5071, 0.7471, 0.8653], ["Hf", 0.623, 0.3687, 0.8427], ["O", 0.29, 0.2591, 0.8915], ["Hf", 0.9584, 0.5738, 0.7307], ["O", 0.6277, 0.6219, 0.458], ["O", 0.1012, 0.3371, 0.8308], ["O", 0.4044, 0.4273, 0.7059], ["Hf", 0.4657, 0.4433, 0.6372], ["O", 0.8236, 0.2209, 0.5569], ["Hf", 0.2736, 0.5505, 0.7146], ["Hf", 0.161, 0.5142, 0.8349], ["O", 0.206, 0.5765, 0.564], ["O", 0.5419, 0.279, 0.6415], ["O", 0.3161, 0.2781, 0.4943], ["O", 0.5581, 0.2641, 0.8902], ["Hf", 0.4507, 0.9413, 0.5659], ["O", 0.4342, 0.5143, 0.4922], ["O", 0.0944, 0.6209, 0.8789], ["Hf", 0.9376, 0.2437, 0.6142], ["O", 0.9078, 0.1878, 0.7948], ["O", 0.4952, 0.4399, 0.8038], ["O", 0.84, 0.2825, 0.6675], ["O", 0.0161, 0.8059, 0.949], ["Hf", 0.6704, 0.253, 0.6915], ["Hf", 0.7935, 0.5724, 0.6214], ["O", 0.4403, 0.0222, 0.9086], ["O", 0.0896, 0.102, 0.8687], ["O", 0.8781, 0.3721, 0.9782], ["O", 0.5543, 0.6493, 0.7739], ["O", 0.993, 0.6329, 0.6297], ["O", 0.5503, 0.5111, 0.8809], ["O", 0.75, 0.7511, 0.6072], ["O", 0.7956, 0.2981, 0.4787], ["O", 0.8753, 0.4211, 0.5932], ["Hf", 0.7396, 0.0932, 0.7997], ["O", 0.5085, 0.1783, 0.7154], ["O", 0.1332, 0.9256, 0.6677], ["O", 0.0092, 0.5356, 0.7938], ["O", 0.2449, 0.8859, 0.8875], ["Hf", 0.7356, 0.9423, 0.6311], ["O", 0.3308, 0.0551, 0.594], ["O", 0.1363, 0.1299, 0.4626], ["O", 0.9447, 0.4827, 0.4974], ["O", 0.3463, 0.3227, 0.5908], ["Hf", 0.1372, 0.5245, 0.6202], ["Hf", 0.0024, 0.8102, 0.6564], ["O", 0.3766, 0.9656, 0.6857], ["O", 0.7888, 0.7755, 0.4874], ["O", 0.3061, 0.2658, 0.7797], ["Hf", 0.6429, 0.6553, 0.9055], ["O", 0.1267, 0.6262, 0.9859], ["O", 0.7609, 0.0117, 0.9373], ["O", 0.3713, 0.8723, 0.9846], ["O", 0.2975, 0.4979, 0.9472], ["O", 0.7938, 0.9247, 0.7921], ["O", 0.7485, 0.9517, 0.5552], ["O", 0.4594, 0.5185, 0.5746], ["O", 0.9232, 0.3798, 0.7412], ["O", 0.7365, 0.5717, 0.5507], ["O", 0.0565, 0.7836, 0.814], ["O", 0.1126, 0.4998, 0.694], ["O", 0.8103, 0.6591, 0.7639], ["Hf", 0.8085, 0.4092, 0.5311], ["O", 0.6458, 0.1227, 0.4644], ["Hf", 0.4085, 0.7962, 0.6628], ["O", 0.1216, 0.6205, 0.4615], ["O", 0.6033, 0.3132, 0.5319], ["Hf", 0.4316, 0.3687, 0.5342], ["Hf", 0.4645, 0.3113, 0.7573], ["O", 0.3133, 0.0592, 0.8341], ["Hf", 0.3584, 0.6609, 0.5497], ["O", 0.2555, 0.5837, 0.7807], ["Hf", 0.8621, 0.7752, 0.8146], ["Hf", 0.1821, 0.1647, 0.8085], ["Hf", 0.3945, 0.3924, 0.9104], ["Hf", 0.6728, 0.1384, 0.5355], ["O", 0.8191, 0.5791, 0.6871], ["O", 0.3087, 0.5638, 0.6464], ["O", 0.053, 0.1689, 0.6664], ["O", 0.0489, 0.731, 0.7216], ["Hf", 0.7031, 0.754, 0.5436], ["O", 0.1006, 0.3504, 0.6105], ["O", 0.2082, 0.0615, 0.9633], ["O", 0.2976, 0.7534, 0.4967], ["O", 0.8643, 0.0668, 0.6162], ["O", 0.4451, 0.3137, 0.9668], ["O", 0.7795, 0.137, 0.8652], ["O", 0.326, 0.5086, 0.8595], ["Hf", 0.6091, 0.0922, 0.9015], ["Hf", 0.6537, 0.5978, 0.7246], ["O", 0.5266, 0.7751, 0.5407], ["O", 0.9733, 0.1716, 0.9481], ["Hf", 0.2185, 0.1993, 0.6086], ["O", 0.6358, 0.4103, 0.7259], ["O", 0.7922, 0.4191, 0.8403], ["Hf", 0.1918, 0.7937, 0.7686], ["O", 0.3499, 0.7902, 0.5968], ["O", 0.208, 0.9666, 0.7596], ["O", 0.963, 0.9942, 0.4959], ["O", 0.2997, 0.1829, 0.6664], ["O", 0.7702, 0.1435, 0.7336], ["Hf", 0.4729, 0.097, 0.6511], ["O", 0.847, 0.8748, 0.6746], ["Hf", 0.9212, 0.0661, 0.8978], ["O", 0.2958, 0.7328, 0.7118], ["O", 0.9369, 0.8994, 0.873], ["Hf", 0.4194, 0.9111, 0.8526]]}, "structure_after_r2scan": {"lattice_angstrom": [[10.99, 0.0, 0.0], [0.0, 10.99, 0.0], [0.0, 0.0, 30.665]], "sites_fractional": [["Si", 0.0225, 0.034, 0.4532], ["Si", 0.2368, 0.2296, 0.4475], ["Si", 0.0239, 0.5208, 0.4465], ["Si", 0.23, 0.7262, 0.4518], ["Si", 0.5158, 0.0219, 0.4528], ["Si", 0.7276, 0.232, 0.442], ["Si", 0.5044, 0.5419, 0.4491], ["Si", 0.7335, 0.7197, 0.445], ["Ge", 0.1265, 0.3722, 0.4045], ["Si", 0.379, 0.1243, 0.4049], ["Ge", 0.1196, 0.8769, 0.4105], ["Si", 0.3713, 0.6387, 0.4021], ["Ge", 0.6046, 0.3778, 0.4067], ["Si", 0.8804, 0.1283, 0.4041], ["Ge", 0.622, 0.8741, 0.4078], ["Si", 0.8783, 0.6215, 0.4023], ["Si", 0.0, 0.2519, 0.3579], ["Ge", 0.2503, 0.9961, 0.3604], ["Si", 0.0003, 0.7527, 0.3596], ["Ge", 0.2529, 0.5009, 0.3583], ["Si", 0.4949, 0.2484, 0.358], ["Ge", 0.7516, 0.9996, 0.3597], ["Si", 0.5002, 0.7551, 0.358], ["Ge", 0.7474, 0.4958, 0.3591], ["Si", 0.1236, 0.1264, 0.3136], ["Si", 0.3764, 0.3736, 0.3136], ["Si", 0.1236, 0.6264, 0.3136], ["Si", 0.3764, 0.8736, 0.3136], ["Si", 0.6236, 0.1264, 0.3136], ["Si", 0.8764, 0.3736, 0.3136], ["Si", 0.6236, 0.6264, 0.3136], ["Si", 0.8764, 0.8736, 0.3136], ["Si", 0.9986, 0.0014, 0.2698], ["Si", 0.2514, 0.2486, 0.2698], ["Si", 0.9986, 0.5014, 0.2698], ["Si", 0.2514, 0.7486, 0.2698], ["Si", 0.4986, 0.0014, 0.2698], ["Si", 0.7514, 0.2486, 0.2698], ["Si", 0.4986, 0.5014, 0.2698], ["Si", 0.7514, 0.7486, 0.2698], ["Ge", 0.1236, 0.3736, 0.225], ["Si", 0.3764, 0.1264, 0.225], ["Ge", 0.1236, 0.8736, 0.225], ["Si", 0.3764, 0.6264, 0.225], ["Ge", 0.6236, 0.3736, 0.225], ["Si", 0.8764, 0.1264, 0.225], ["Ge", 0.6236, 0.8736, 0.225], ["Si", 0.8764, 0.6264, 0.225], ["Si", 0.9986, 0.2486, 0.1792], ["Ge", 0.2514, 0.0014, 0.1792], ["Si", 0.9986, 0.7486, 0.1792], ["Ge", 0.2514, 0.5014, 0.1792], ["Si", 0.4986, 0.2486, 0.1792], ["Ge", 0.7514, 0.0014, 0.1792], ["Si", 0.4986, 0.7486, 0.1792], ["Ge", 0.7514, 0.5014, 0.1792], ["Si", 0.1236, 0.1264, 0.1344], ["Si", 0.3764, 0.3736, 0.1344], ["Si", 0.1236, 0.6264, 0.1344], ["Si", 0.3764, 0.8736, 0.1344], ["Si", 0.6236, 0.1264, 0.1344], ["Si", 0.8764, 0.3736, 0.1344], ["Si", 0.6236, 0.6264, 0.1344], ["Si", 0.8764, 0.8736, 0.1344], ["Si", 0.9942, 0.0031, 0.0898], ["Si", 0.2466, 0.2515, 0.0894], ["Si", 0.0015, 0.4979, 0.0872], ["Si", 0.251, 0.7482, 0.0913], ["Si", 0.5041, 0.9982, 0.0923], ["Si", 0.7484, 0.2523, 0.091], ["Si", 0.4999, 0.5016, 0.0894], ["Si", 0.7526, 0.7492, 0.0882], ["Ge", 0.1158, 0.3589, 0.0377], ["Si", 0.3833, 0.1279, 0.0513], ["Ge", 0.1181, 0.871, 0.0481], ["Si", 0.3779, 0.6292, 0.0452], ["Ge", 0.6273, 0.3766, 0.044], ["Si", 0.8686, 0.1307, 0.0449], ["Ge", 0.6186, 0.8711, 0.0432], ["Si", 0.8847, 0.6344, 0.0423], ["Si", 0.9553, 0.2559, 0.9917], ["Ge", 0.2672, 0.9876, 0.0109], ["Si", 0.0304, 0.738, 0.9959], ["Ge", 0.2348, 0.5176, 0.0017], ["Si", 0.5096, 0.2349, 0.004], ["Ge", 0.7204, 0.0273, 0.9984], ["Si", 0.4697, 0.7758, 0.9986], ["Ge", 0.7735, 0.4923, 0.9987], ["O", 0.0653, 0.1223, 0.5802], ["O", 0.6407, 0.091, 0.6551], ["Hf", 0.2459, 0.0792, 0.9052], ["Hf", 0.9158, 0.3577, 0.8126], ["O", 0.0387, 0.8563, 0.6025], ["O", 0.5296, 0.8941, 0.6312], ["Hf", 0.9042, 0.2087, 0.727], ["O", 0.3174, 0.795, 0.8057], ["O", 0.5371, 0.7375, 0.9542], ["O", 0.5979, 0.1335, 0.9777], ["O", 0.7452, 0.7086, 0.864], ["O", 0.461, 0.9907, 0.5008], ["Hf", 0.1564, 0.0714, 0.7083], ["Hf", 0.4134, 0.6261, 0.8165], ["O", 0.0789, 0.1904, 0.7527], ["O", 0.5712, 0.9984, 0.8435], ["O", 0.5158, 0.6351, 0.6765], ["O", 0.6073, 0.0352, 0.5705], ["Hf", 0.9574, 0.969, 0.5652], ["O", 0.6508, 0.4452, 0.6396], ["Hf", 0.0772, 0.7941, 0.8867], ["O", 0.7276, 0.5626, 0.9501], ["O", 0.5901, 0.233, 0.8017], ["O", 0.4836, 0.7324, 0.8634], ["Hf", 0.6108, 0.3672, 0.8475], ["O", 0.2758, 0.2534, 0.8938], ["Hf", 0.9363, 0.5629, 0.736], ["O", 0.6257, 0.6225, 0.4623], ["O", 0.0844, 0.3287, 0.8361], ["O", 0.3824, 0.4247, 0.7116], ["Hf", 0.462, 0.4617, 0.644], ["O", 0.8089, 0.2506, 0.5673], ["Hf", 0.2468, 0.5422, 0.7163], ["Hf", 0.1517, 0.5029, 0.837], ["O", 0.1905, 0.5658, 0.5673], ["O", 0.4908, 0.281, 0.6438], ["O", 0.3043, 0.2889, 0.4894], ["O", 0.5435, 0.2514, 0.8917], ["Hf", 0.4582, 0.9319, 0.5647], ["O", 0.4285, 0.5263, 0.4956], ["O", 0.0907, 0.6185, 0.8792], ["Hf", 0.9362, 0.2277, 0.6198], ["O", 0.8784, 0.1821, 0.7969], ["O", 0.5032, 0.4539, 0.8037], ["O", 0.8297, 0.2861, 0.6687], ["O", 0.0125, 0.8064, 0.9493], ["Hf", 0.6479, 0.2655, 0.6822], ["Hf", 0.7947, 0.5531, 0.6261], ["O", 0.4293, 0.0123, 0.9106], ["O", 0.0786, 0.0908, 0.8705], ["O", 0.8727, 0.3731, 0.9791], ["O", 0.5223, 0.6692, 0.7672], ["O", 0.9819, 0.6284, 0.6358], ["O", 0.542, 0.4916, 0.8913], ["O", 0.7233, 0.7118, 0.6121], ["O", 0.7763, 0.2884, 0.4887], ["O", 0.928, 0.43, 0.5946], ["Hf", 0.7134, 0.0883, 0.8002], ["O", 0.4959, 0.1783, 0.7172], ["O", 0.1207, 0.9055, 0.6899], ["O", 0.9947, 0.5255, 0.7981], ["O", 0.2346, 0.8797, 0.8892], ["Hf", 0.7186, 0.9384, 0.6267], ["O", 0.3602, 0.0597, 0.5975], ["O", 0.1325, 0.1319, 0.4637], ["O", 0.9712, 0.4659, 0.4922], ["O", 0.3003, 0.3247, 0.5822], ["Hf", 0.1118, 0.5021, 0.6217], ["Hf", 0.9926, 0.802, 0.663], ["O", 0.3764, 0.9405, 0.6925], ["O", 0.7921, 0.7612, 0.4908], ["O", 0.2997, 0.2652, 0.7859], ["Hf", 0.6251, 0.6485, 0.9074], ["O", 0.121, 0.6263, 0.9876], ["O", 0.7527, 0.0053, 0.9404], ["O", 0.3641, 0.8731, 0.9873], ["O", 0.2856, 0.4942, 0.9482], ["O", 0.7764, 0.9207, 0.7917], ["O", 0.7881, 0.8846, 0.5641], ["O", 0.4438, 0.5175, 0.5806], ["O", 0.8843, 0.3803, 0.7475], ["O", 0.7492, 0.546, 0.5518], ["O", 0.0429, 0.7857, 0.8131], ["O", 0.084, 0.4877, 0.6986], ["O", 0.788, 0.6474, 0.7696], ["Hf", 0.8514, 0.4107, 0.5339], ["O", 0.6389, 0.1198, 0.4669], ["Hf", 0.3964, 0.7787, 0.6636], ["O", 0.1284, 0.6191, 0.4598], ["O", 0.5532, 0.2857, 0.5379], ["Hf", 0.4028, 0.3748, 0.5339], ["Hf", 0.4559, 0.3108, 0.7606], ["O", 0.306, 0.0556, 0.8371], ["Hf", 0.3399, 0.6567, 0.5526], ["O", 0.2402, 0.5767, 0.7827], ["Hf", 0.8455, 0.7765, 0.8174], ["Hf", 0.1725, 0.1582, 0.8117], ["Hf", 0.3824, 0.3872, 0.9126], ["Hf", 0.6751, 0.1661, 0.5351], ["O", 0.798, 0.5802, 0.691], ["O", 0.281, 0.5502, 0.6489], ["O", 0.0046, 0.1301, 0.6763], ["O", 0.0278, 0.7189, 0.7266], ["Hf", 0.7009, 0.7267, 0.5461], ["O", 0.1015, 0.3177, 0.6286], ["O", 0.2018, 0.063, 0.9662], ["O", 0.2871, 0.7537, 0.5], ["O", 0.8535, 0.0607, 0.609], ["O", 0.4338, 0.3102, 0.9692], ["O", 0.7643, 0.1232, 0.8667], ["O", 0.3213, 0.5006, 0.8584], ["Hf", 0.5966, 0.0833, 0.9033], ["Hf", 0.6366, 0.5863, 0.7295], ["O", 0.5253, 0.7648, 0.5448], ["O", 0.9621, 0.17, 0.9485], ["Hf", 0.2215, 0.185, 0.6061], ["O", 0.6159, 0.4052, 0.7267], ["O", 0.7819, 0.4078, 0.8485], ["Hf", 0.1697, 0.811, 0.7647], ["O", 0.3391, 0.7861, 0.5995], ["O", 0.176, 0.9918, 0.7693], ["O", 0.9685, 0.9927, 0.5], ["O", 0.2721, 0.1566, 0.6685], ["O", 0.7348, 0.1482, 0.7339], ["Hf", 0.4536, 0.0789, 0.6616], ["O", 0.8329, 0.8735, 0.6704], ["Hf", 0.907, 0.0578, 0.8994], ["O", 0.2792, 0.723, 0.7126], ["O", 0.92, 0.8904, 0.8735], ["Hf", 0.4044, 0.905, 0.8534]]}, "definitions": "The barrier for holes is the channel's valence edge less the insulator's, and that for electrons is the insulator's conduction edge less the channel's. By our own rule, the glass's valence edge passes over one filled level for every 20 anions, which in oxides usually puts it 0.2 to 0.7 eV under the highest, and with nitrogen can put it further. Its conduction edge passes over up to as many empty levels that are spread over fewer than ten atoms.", "run_times": ["r²SCAN and HSE06 on the channel's crystal in our DFT code (8 atoms): 120 s on 16 vCPUs (Intel Xeon).", "melt, quench and vibrations of the glass with PET-MAD, 6 runs (99 atoms): 858 to 1,550 s each on 4 vCPUs (AMD EPYC, Intel Xeon).", "r²SCAN relaxation of the glass in our DFT code, 6 runs (99 atoms): 121 to 575 s each on 16 vCPUs (AMD EPYC, Intel Xeon).", "levels of the glass in our DFT code, once with HSE06 and twice with dielectric-dependent PBE0, 6 runs (99 atoms): 457 to 883 s each on 16 vCPUs (AMD EPYC, Intel Xeon).", "melt and quench of the insulator on the channel with PET-MAD, 10 runs (218 atoms): 655 to 1,223 s each on 16 vCPUs (AMD EPYC, Intel Xeon).", "r²SCAN relaxation of the stack in our DFT code, 10 runs (218 atoms): 172 to 884 s each on 16 vCPUs (AMD EPYC, Intel Xeon)."]}